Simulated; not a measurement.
{"formula": "Ba3Pd4Zn2", "space_group": "C2/m", "property": "optical response and colour of a metal", "method": {"name": "r²SCAN", "program": "dft", "known_error": "In our tests on 21 metals, its reflectance near 633 nm missed the measured one by 4 percentage points in the median, but by 19 to 28 in copper, TiN and AuAl₂, and in an earlier test by 38 in VN."}, "notes": ["The spectrum is that of independent particles, without local fields or spin–orbit coupling. The free electrons' damping isn't calculated, but taken as 0.1 eV. The transitions between bands are smeared by 0.1 eV, and their lifetimes, which would smooth peaks and dips, are left out.", "A reflectance is a flat surface's at normal incidence, and the colour is that of its mirror reflection in daylight. They and ε are means over polarisations. The film is free-standing and has that mean ε, and the sunlight is AM1.5G. The sphere is far smaller than the wavelength, and a value for a range is a mean over photon energy. The dip is the lowest clear local minimum from 390 to 750 nm, and its place is only rough.", "The lowest plasmon is taken as the first energy at which ε₁ rises through zero with an ε₂ under 2, or under 5 if that zero is sharp. The strongest peak of energy loss can lie far higher."], "values": {"unscreened_plasma_energy_of_free_electrons_eV": 3.08, "least_unscreened_plasma_energy_over_polarisations_eV": 1.97, "polarisation_of_plasmon_and_onset": "in the direction in which the crystal conducts best", "lowest_plasmon_eV": 6.13, "interband_onset_eV": null, "reflectance_percent": {"450 nm": 45, "550 nm": 43, "633 nm": 47, "650 nm": 49}, "permittivity_at_633_nm": {"ε1": -0.91, "ε2": 12}, "dip_in_reflectance": {"wavelength_nm": 520, "reflectance_percent": 42}, "interband_ε2": {"0.5 eV": 37, "0.75 eV": 31, "1 eV": 23, "1.25 eV": 18, "1.5 eV": 15, "2 eV": 12, "3 eV": 9.3, "5 eV": 3.5}, "plasmonic_quality_−ε1/ε2_at_633_nm": 0.08, "colour_CIELAB": {"L*": 72, "a*": 3, "b*": 0, "C*": 3}, "sunlight_absorbed_by_an_opaque_piece_percent": 49, "daylight_through_a_10_nm_film_percent": 38, "width_of_hyperbolic_range_eV": 0.0, "absorption_of_a_small_sphere_in_water_um2_per_um3": {"400 to 700 nm": 21, "700 to 1350 nm": 7.4}, "mean_interband_ε2_from_800_to_2500_nm": 24}, "structure": {"cell": {"a": 11.982, "b": 4.479, "c": 9.319, "beta": 111.25}, "sites": [["Ba", "2a", 0, 0, 0], ["Ba", "4i", 0.3773, 0, 0.3114], ["Pd", "4i", 0.1625, 0, 0.43], ["Pd", "4i", 0.2775, 0, 0.9325], ["Zn", "4i", 0.3367, 0, 0.6968]], "relaxed_in": "r²SCAN", "starting_structure": "a calculated one from the Alexandria database"}, "ground_state": {"method": "r²SCAN", "program": "dft", "energy_above_hull_meV_per_atom": 43, "magnetic_order": "none"}, "notes_on_the_results": {"notes": ["The free electrons' plasma energy is 3.08 eV (3.8 along b, 3.2 nearly perpendicular to the ab plane and 2.0 at 3° from a). The plasmon is given for light polarised in the direction in which the crystal conducts best. With the transitions between bands, the lowest plasmon lies at 6.13 eV, where that polarisation's ε₁ rises through zero and ε₂, with the free electrons' part, is 2.0.", "For light polarised in the direction in which the crystal conducts best, the ε₂ of the transitions between bands is already over 1 at 0.3 eV, the lowest energy that is looked at, so no onset is given. A clear window, in which it stays under 1 just above the plasmon, is looked for only where the plasmon lies under 5 eV.", "At 633 nm, by axis, ε is −4.5 + 14i along b, −1.5 + 9.2i along c and 3.2 + 13i perpendicular to the bc plane. Depending on the polarisation, the reflectance runs from 43 to 55%, a contrast of 13 points by the unrounded values.", "Between 0.5 and 5 eV, a small sphere of it in water absorbs with its most prominent peak at 4.90 eV, where its cross-section for each volume is 117 μm² per μm³ and ε is −1.9 + 2.7i for the polarisation that absorbs most. The sphere's plasmon needs ε₁ near −3.5 and a small ε₂.", "From 0.38 eV to 3.86 eV, ε₁ is negative for one polarisation and positive for another, and that is the widest of several such stretches. But to count as hyperbolic it has to be larger in size than ε₂ in both, and no such range is 0.05 eV wide. Within that stretch it comes nearest at 0.88 eV, where ε is −20 + 32i at 6° from c and 12 + 16i nearly perpendicular to the bc plane.", "The remaining notes are on the crystal's structure and ground state.", "Another structure of this formula, one built by analogy with a form of Ba₃Pd₄In₂, in space group C2/m too but with its atoms arranged differently, lies 15 meV per atom below the crystal."]}, "run_times": {"this_property": ["r²SCAN single point with independent-particle optics (9 atoms, 288 k-points, 144-point k-mesh for the optics, 164 bands, k·p interpolation between the k-points): 24 s on 16 vCPUs (AMD EPYC)."]}}